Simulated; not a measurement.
{"formula": "PrP5", "space_group": "P2_1/m", "property": "lattice thermal conductivity", "of": {"temperature_K": 600}, "method": {"name": "the phonons' Boltzmann equation with three-phonon, four-phonon and isotope scattering, and wave-like tunnelling between branches, on forces from r²SCAN", "program": "Our DFT code, phono3py 4.13 and FourPhonon 1.3, with our own scripts for the force constants", "known_error": "In our test of r²SCAN near 300 K on 44 crystals that are bonded in three dimensions, it lay typically 13% above single crystals' measured values and 50% above polycrystals', and one in ten was off by a factor of 2."}, "notes": ["The conductivity is a mean over directions, for the perfect lattice as it is at 0 K, whether or not that survives to this temperature.", "The force constants were fitted to the forces in 118 randomly displaced supercells, without the long-range forces of Born charges, for which the crystal's gap in r²SCAN is too narrow.", "The strongest bonds set the cubic forces' share, which says little of a loosely held atom.", "The carriers' medians are weighted by the heat that each mode carries, and that of the free path needn't be the product of the other two. These medians follow whichever modes still carry the heat, so more scattering can raise them.", "The carriers' speed along a direction is only its part that way, and the figures that name no direction are of the mean.", "Branches are counted from the lowest at each wavevector.", "The phonons' mesh has 847 wavevectors, and a listed mode's share of the heat is that of all its equivalent wavevectors together. The modes nearest Γ also stand for the longer waves that the mesh misses, so their shares, and those of the lowest frequencies, depend on the mesh.", "Tunnelling between branches is in the conductivity, and is left out of the shares of the heat and of the medians.", "The 4f levels of Pr, which scatter phonons and hold heat in a real crystal, are left out.", "An element's sites are numbered in the order in which the structure lists them.", "Wavevectors q are in the reciprocal axes of the conventional cell.", "Our tests of these vibrations against measurement had no crystal with a partly filled 4f shell in the core.", "The remaining notes are on the crystal's structure and ground state.", "Pr is calculated as trivalent, with its 4f electrons held in the core, so their moment and levels are left out. Its PAW file is pslibrary's, regenerated with an added f projector that was set by agreement with VASP."], "caution": "The crystal's structure or ground state is in some doubt; see the notes after the results.", "structure": {"cell": {"a": 5.089, "b": 9.616, "c": 5.498, "beta": 102.16}, "sites": [["Pr", "2e", 0.0092, 0.25, 0.3495], ["P", "2e", 0.2954, 0.25, 0.9026], ["P", "4f", 0.2964, 0.5305, 0.4009], ["P", "4f", 0.3862, 0.5897, 0.0489]], "relaxed_in": "r²SCAN", "starting_structure": "a calculated one from the Materials Project"}, "values": {"conductivity_W_per_m_K": 3.0, "conductivity_by_axis_W_per_m_K": {"a": 2.2, "b": 3.8, "c": 3.2}, "principal_conductivities_W_per_m_K": [1.7, 3.4, 3.8], "isotopically_pure_conductivity_W_per_m_K": 3.0, "conductivity_in_100_nm_grains_W_per_m_K": 2.1, "conductivity_by_axis_within_one_100_nm_grain_W_per_m_K": {"a": 1.6, "b": 2.8, "c": 2.2}, "frequency_below_which_heat_is_carried_in_100_nm_grains_cm-1": {"50%": 67, "90%": 160}, "percent_of_heat_by_the_lowest_three_branches_in_100_nm_grains": 58, "lattice_thermal_diffusivity_mm2_per_s": 1.6, "isochoric_heat_capacity_MJ_per_m3_K": 1.81, "heat_carriers": {"median_free_path_nm": 27, "median_speed_km_per_s": 2.8, "median_lifetime_ps": 8.4, "percent_of_heat_capacity_that_carries_half_the_heat": 0.81}, "heat_carriers_along_the_best_direction": {"median_speed_km_per_s": 2.1, "median_lifetime_ps": 7.0, "percent_of_heat_capacity_that_carries_half_the_heat": 0.76}, "heat_carriers_along_the_worst_direction": {"median_speed_km_per_s": 1.6, "median_lifetime_ps": 8.1, "percent_of_heat_capacity_that_carries_half_the_heat": 0.53}, "frequency_below_which_heat_is_carried_cm-1": {"50%": 53, "90%": 140}, "percent_of_heat_by_frequency_cm-1": {"0 to 40": 33, "40 to 60": 24, "60 to 80": 15, "80 to 100": 11, "100 to 120": 4, "120 to 140": 3, "140 to 160": 3, "160 to 180": 2, "over 180": 5}, "percent_of_heat_by_branch": {"1": 20, "2": 24, "3": 25, "4": 7, "5": 6, "6": 2, "7 to 36": 16}, "modes_that_carry_the_most_heat": [{"branch": 3, "at": "q = (0, 1/7, 0)", "equivalent_wavevectors": 2, "frequency_cm-1": 32, "speed_km_per_s": 6.2, "lifetime_ps": 43, "percent_of_heat": 3.4}, {"branch": 3, "at": "q = (0, 0, 1/11)", "equivalent_wavevectors": 2, "frequency_cm-1": 33, "speed_km_per_s": 5.8, "lifetime_ps": 34, "percent_of_heat": 2.8}, {"branch": 2, "at": "q = (0, 1/7, 1/11)", "equivalent_wavevectors": 4, "frequency_cm-1": 28, "speed_km_per_s": 3.6, "lifetime_ps": 42, "percent_of_heat": 2.2}, {"branch": 3, "at": "q = (0, 1/7, 1/11)", "equivalent_wavevectors": 4, "frequency_cm-1": 43, "speed_km_per_s": 5.6, "lifetime_ps": 16, "percent_of_heat": 2.0}, {"branch": 3, "at": "q = (1/11, 1/7, 0)", "equivalent_wavevectors": 4, "frequency_cm-1": 43, "speed_km_per_s": 5.6, "lifetime_ps": 14, "percent_of_heat": 1.9}, {"branch": 3, "at": "q = (1/11, 0, 0)", "equivalent_wavevectors": 2, "frequency_cm-1": 28, "speed_km_per_s": 5.1, "lifetime_ps": 22, "percent_of_heat": 1.5}, {"branch": 2, "at": "q = (1/11, 1/7, 0)", "equivalent_wavevectors": 4, "frequency_cm-1": 25, "speed_km_per_s": 3.2, "lifetime_ps": 34, "percent_of_heat": 1.5}, {"branch": 2, "at": "q = (1/11, 1/7, −1/11)", "equivalent_wavevectors": 4, "frequency_cm-1": 33, "speed_km_per_s": 3.5, "lifetime_ps": 30, "percent_of_heat": 1.5}], "heat_capacity_weighted_anharmonic_linewidth_percent_of_frequency": 2.4, "cubic_forces_at_classical_thermal_displacements_percent_of_harmonic": 23, "four_phonon_percent_of_heat_carrying_phonons_scattering": 8, "tunnelling_percent_of_conductivity": 5}, "ground_state": {"method": "r²SCAN", "program": "our DFT code", "energy_above_hull_meV_per_atom": 0, "magnetic_order_without_4f_moments": "none"}, "notes_on_the_results": {"notes": ["The direction of the lowest principal value lies 20° from the normal to b and c.", "The conductivity would be 9% higher without four-phonon scattering, and unchanged in the relaxation-time approximation.", "Our own correction for the longest sound waves, which phono3py's mesh samples poorly, gives 12% of the conductivity.", "The grains' walls are taken to scatter every phonon. The conductivity in grains includes 0.15 W/(m K) of tunnelling, which was calculated again with the walls' scattering added to the modes' widths. The values by axis within one grain include tunnelling.", "Tunnelling isn't calculated again for the mean values without four-phonon scattering and with one isotope of each element, but is held at 0.15 W/(m K).", "By the fitted force constants, the lowest optical mode at Γ is 78 cm⁻¹, moving the atoms mostly along a, with 95% of its kinetic energy on Pr; and the lowest mode of the waves that double the cell, at q = (0, 1/2, 0), is 47 cm⁻¹, with 52% of its kinetic energy on Pr and 48% on P (21% on P2 and 18% on P3). A mode can be low because its atoms are heavy, so these shares needn't show which atom is held most loosely.", "A separate calculation of its harmonic spectrum, by frozen waves, found no imaginary mode at its own wavevectors.", "The remaining notes are on the crystal's structure and ground state.", "In r²SCAN, a gap as narrow as this crystal's is often half the real one, or less."]}, "run_times": {"this_property": ["Drawing of randomly displaced supercells: 1 s on 4 vCPUs (Intel Xeon).", "Our DFT code, r²SCAN single point, 122 runs: from 12 s (36 atoms, 24 k-points) to 43 s (60 atoms, 36 k-points) on 16 vCPUs (AMD EPYC), summing to 44 min.", "phono3py and FourPhonon, phonon Boltzmann transport with three-phonon scattering and randomly sampled four-phonon processes, after a fit of force constants to given forces (12 atoms, 847 three-phonon q-points): 5.9 min on 16 vCPUs (AMD EPYC).", "Together these used 13 vCPU-hours."]}}